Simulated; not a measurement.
{"formula": "Y6GeSb2Se3", "space_group": "C2/m", "property": "plasma frequency and Fermi velocity", "method": {"name": "r²SCAN+rVV10", "program": "The DFT code and BoltzTraP2 26.3.1", "known_error": "In our tests on 28 metals, its plasma frequencies missed the measured ones by 13% in the median and were mostly too high, most of all in the magnets Fe and FeSn, at 1.7 and 2.6 times the measured."}, "notes": ["BoltzTraP2 interpolated the bands from 575 irreducible k-points. The sums over the Fermi surface are at 300 K, without spin–orbit coupling. The plasma frequency is Drude's, unscreened. All electrons are taken to have one mean free path λ, which isn't calculated. Correlations that make electrons heavier are left out."], "values": {"plasma_frequency_eV": 3.85, "rms_fermi_velocity_1e5_m_per_s": 7.25, "resistivity_times_mean_free_path_1e-16_ohm_m2": 24.7, "lowest_plasma_frequency_eV": 3.72, "highest_plasma_frequency_eV": 3.97, "resistivity_times_mean_free_path_along_best_axis_1e-16_ohm_m2": 23.1, "resistivity_times_mean_free_path_along_worst_axis_1e-16_ohm_m2": 26.3}, "structure": {"cell": {"a": 18.229, "b": 4.193, "c": 8.383, "beta": 102.71}, "sites": [["Y", "4i", 0.1603, 0, 0.0737], ["Y", "4i", 0.1632, 0, 0.589], ["Y", "4i", 0.4979, 0, 0.2345], ["Ge", "2a", 0, 0, 0], ["Sb", "4i", 0.3328, 0, 0.6654], ["Se", "2c", 0, 0, 0.5], ["Se", "4i", 0.3315, 0, 0.1655]], "relaxed_in": "r²SCAN+rVV10", "starting_structure": "a calculated one from the Alexandria database"}, "ground_state": {"method": "r²SCAN+rVV10", "program": "dft", "energy_above_hull_meV_per_atom": 31, "magnetic_order": "none"}, "notes_on_the_results": {"notes": ["The plasma frequency is 3.97 eV along b, 3.87 at 8° from the normal to the bc plane and 3.72 at 8° from c, with a root mean square of 3.85. On their own k-mesh, these sums have 0.28 states per eV and atom at the Fermi level.", "The resistivity times λ is 23.1 × 10⁻¹⁶ Ω m² along b, 24.9 at 12° from [101] and 26.3 at 26° from c, with a harmonic mean of 24.7."]}, "run_times": {"this_property": ["r²SCAN+rVV10 single point with band energies, 5 runs (12 atoms, 160 k-points): from 14 s (bands at 80 k-points) to 34 s (bands at 320 k-points) on 16 vCPUs (AMD EPYC), summing to 2.1 min.", "BoltzTraP2, band interpolation and Boltzmann transport, 3 runs (12 atoms): from 4 s (3 bands, 80 irreducible k-points) to 4 s (4 bands, 575 irreducible k-points) on 4 vCPUs (AMD EPYC), summing to 12 s.", "Together these used 35 vCPU-minutes."]}}